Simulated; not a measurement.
{"formula": "Rb3Tl4Cl8", "space_group": "C2/m", "property": "band gap", "method": {"name": "HSE06, without phonons or spin–orbit coupling, but for the values that name the coupling", "program": "dft", "known_error": "We have no test on such magnets, and in our tests on 44 magnetic insulators of 3d metals HSE06 missed the measured gap by 0.7 eV on average."}, "notes": ["Whether the gap is direct is judged in the zone of the magnetic cell, which is twice as large as the crystal's primitive cell and folds its bands.", "That is with the moments along c, and is only an estimate, since a magnet's band edges may be other states in the two methods.", "The remaining notes are on the crystal's structure and ground state.", "r²SCAN+rVV10 can choose the wrong magnetic order, or give one to a crystal that really has none."], "caution": "The crystal's structure or ground state is in some doubt; see the notes after the results.", "structure": {"cell": {"a": 12.821, "b": 12.836, "c": 9.004, "beta": 134.54}, "sites": [["Rb", "2a", 0, 0, 0], ["Rb", "4f", 0.25, 0.25, 0.5], ["Tl", "2b", 0, 0.5, 0], ["Tl", "2d", 0, 0.5, 0.5], ["Tl", "4e", 0.25, 0.25, 0], ["Cl", "4g", 0, 0.2515, 0], ["Cl", "4h", 0, 0.2771, 0.5], ["Cl", "4i", 0.2776, 0, 0.0525], ["Cl", "4i", 0.2802, 0, 0.5038]], "relaxed_in": "r²SCAN+rVV10", "starting_structure": "a calculated one from the Alexandria database"}, "values": {"band_gap_eV": 0.95, "gap_type": "indirect", "least_direct_gap_eV": 1.02, "band_gap_with_spin_orbit_eV": 0.95, "sizes_of_the_largest_moments_within_atomic_spheres_μB": {"Tl": 0.3}}, "ground_state": {"method": "r²SCAN+rVV10", "program": "dft", "energy_above_hull_meV_per_atom": 79, "band_gap_eV": 0.39, "band_gap_with_spin_orbit_eV": 0.4, "magnetic_order": "antiferromagnetic"}, "notes_on_the_results": {"notes": ["Spin–orbit coupling doesn't change the gap in r²SCAN+rVV10 on this structure, and so is taken not to change HSE06's.", "The coupling changes the ground state's gap by at most a third, and on average narrows its direct gaps by under a third of the least one, so the bands are taken not to be inverted by it.", "The remaining notes are on the crystal's structure and ground state.", "The ground state's band edges weren't searched for again with spin–orbit coupling, so its gap with that may be too wide."]}, "run_times": {"this_property": ["HSE06 single point with band energies (30 atoms, 4 k-points, bands at 4 k-points, spin-polarised): 68 s on 32 vCPUs (Intel Xeon)."]}}